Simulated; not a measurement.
{"formula": "SrC2", "space_group": "C2/c", "property": "band gap under pressure", "method": {"name": "r²SCAN, from cells of slightly less and more volume with the shape and atoms relaxed, at 0 K", "program": "dft", "known_error": "In our tests of r²SCAN on nine mostly stiff crystals without moments, the gap's dE/d ln V was on average 1.0 eV from the measured one and its dE/dP 7 meV per GPa, though a soft crystal's error per GPa can be many times that."}, "notes": ["The remaining notes are on the crystal's structure and ground state.", "The gap in r²SCAN is typically 20 to 30% too narrow, by our tests."], "values": {"gap_slope_with_pressure_meV_per_GPa": -84.8, "gap_slope_with_log_volume_eV": 3.97, "least_direct_gap_slope_with_log_volume_eV": 4.2, "hydrostatic_bulk_modulus_GPa": 46.9}, "structure": {"cell": {"a": 7.04, "b": 4.455, "c": 7.717, "beta": 107.29}, "sites": [["Sr", "4e", 0, 0.1796, 0.25], ["C", "8f", 0.2218, 0.3543, 0.9439]], "relaxed_in": "r²SCAN", "starting_structure": "a calculated one from the Materials Project"}, "ground_state": {"method": "r²SCAN", "program": "dft", "energy_above_hull_meV_per_atom": 0, "band_gap_eV": 2.53, "magnetic_order": "none"}, "notes_on_the_results": {"notes": ["With 2% less and more volume (steps of 0.02 in ln V), and the shape and atoms relaxed, the pressure changes by +0.97 and −0.90 GPa, which is a bulk modulus of 46.9 GPa. Each 1% of volume changes a by 0.37%, b by 0.26% and c by 0.49%, and the angles too.", "The r²SCAN gap changes by −80 meV when squeezed and by +79 meV when stretched, so dE/d ln V is 3.97 eV and dE/dP is −84.8 meV per GPa.", "The least direct gap changes by −85 meV when squeezed and by +83 meV when stretched, so its dE/d ln V is 4.20 eV and its dE/dP is −89.6 meV per GPa."]}, "run_times": {"this_property": ["r²SCAN relaxation in a fixed cell, 7 runs (6 atoms, 324 k-points): from 3 s (1 step) to 17 s (5 steps) on 16 vCPUs, summing to 80 s.", "r²SCAN single point with band energies, 3 runs (6 atoms, bands at 80 k-points): from 5 s (75 k-points) to 6 s (72 k-points) on 4 vCPUs (Intel Xeon), summing to 17 s.", "Together these used 22 vCPU-minutes."]}}